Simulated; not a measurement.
{"formula": "Tl3CuNb2Se12", "space_group": "P2_1/c", "property": "the gap, split-off energies, and Rashba and valley splittings of an insulator", "method": {"name": "a study of the band edges with spin–orbit coupling, starting from the crystal as relaxed in r²SCAN+rVV10", "program": "dft", "settings": {"functional": "r2SCAN"}, "run_in": "r²SCAN with spin–orbit coupling", "as_run": ["The DFT code calculated the crystal again in r²SCAN with spin–orbit coupling, self-consistently and with no atom moved."], "in_general": "The DFT code finds the band edges self-consistently with spin–orbit coupling, on the ground state's structure. A Rashba or other linear coefficient is half the slope at which the spins' branches part, from where time reversal joins them. In r²SCAN, split-off energies lie typically 5% under the measurements in Carrier and Wei (arXiv:cond-mat/0403409). One giant Rashba splitting matches Sakano's photoemission (arXiv:1205.3005). The gaps are too narrow. The DFT code gives the levels and spins. Our own scripts take their differences and slopes, and take the crystal field out of a split-off energy by Hopfield's model."}, "notes": ["The DFT code calculated the crystal again in r²SCAN with spin–orbit coupling, self-consistently and with no atom moved.", "The crystal has an inversion, which with time reversal keeps every level twofold, so no band's spins are split."], "structure": {"cell": {"a": 9.583, "b": 13.257, "c": 16.919, "beta": 117.73}, "sites": [["Tl", "4e", 0.1108, 0.0908, 0.2341], ["Tl", "4e", 0.2436, 0.5778, 0.9962], ["Tl", "4e", 0.3287, 0.1175, 0.8513], ["Cu", "4e", 0.1073, 0.188, 0.4279], ["Nb", "4e", 0.216, 0.7251, 0.2212], ["Nb", "4e", 0.4083, 0.2235, 0.5839], ["Se", "4e", 0.0032, 0.6407, 0.6309], ["Se", "4e", 0.0007, 0.1116, 0.0167], ["Se", "4e", 0.0615, 0.7059, 0.7992], ["Se", "4e", 0.0824, 0.564, 0.1585], ["Se", "4e", 0.1276, 0.2285, 0.573], ["Se", "4e", 0.3325, 0.7209, 0.6189], ["Se", "4e", 0.3512, 0.6587, 0.3947], ["Se", "4e", 0.3626, 0.6019, 0.8239], ["Se", "4e", 0.3606, 0.158, 0.4379], ["Se", "4e", 0.394, 0.0834, 0.0632], ["Se", "4e", 0.3895, 0.0662, 0.6698], ["Se", "4e", 0.4964, 0.6784, 0.2456]], "relaxed_in": "r²SCAN+rVV10", "starting_structure": "a measured one from the Crystallography Open Database"}, "values": {"band_gap_with_spin–orbit_coupling_in_r²SCAN_in_eV": 1.15, "split-off_energy_of_the_valence_edge_in_r²SCAN_in_eV": null, "spin_splitting_at_the_valence_edge_in_r²SCAN_in_meV": 0, "linear_coefficient_of_the_valence_edge's_spin_splitting_in_r²SCAN_in_eV_Å": 0, "share_of_Rashba's_pattern_in_the_valence_edge's_spins_in_r²SCAN_in_%": 0, "share_of_the_valence_edge's_spins_on_one_axis_in_r²SCAN_in_%": null, "overall_share_of_the_valence_edge's_spins_on_one_axis_in_r²SCAN_in_%": null, "split-off_energy_of_the_conduction_edge_in_r²SCAN_in_eV": null, "spin_splitting_at_the_conduction_edge_in_r²SCAN_in_meV": 0, "linear_coefficient_of_the_conduction_edge's_spin_splitting_in_r²SCAN_in_eV_Å": 0, "share_of_Rashba's_pattern_in_the_conduction_edge's_spins_in_r²SCAN_in_%": 0, "share_of_the_conduction_edge's_spins_on_one_axis_in_r²SCAN_in_%": null, "overall_share_of_the_conduction_edge's_spins_on_one_axis_in_r²SCAN_in_%": null, "valley_splitting_of_the_valence_edge_in_r²SCAN_in_meV": 0}, "notes_on_the_results": {"notes": ["Band gap with the coupling: 1.15 eV, indirect, from a point near k = (0, 0.33, 0) to a point near k = (0.5, 0.42, 0), against 1.18 eV without it. At the conduction edge's k-point the direct gap is only 68 meV wider. Here k is in the reciprocal axes of the conventional cell.", "Without the coupling, neither edge is a threefold level that lies clear of the other bands, so no split-off energy is given."]}, "run_times": {"this_calculation": ["r²SCAN single point, 2 runs (72 atoms): 28 s (6 k-points) and 67 s (24 k-points) on 16 vCPUs (AMD EPYC).", "r²SCAN single point with band energies, 3 runs (72 atoms, 6 k-points): from 1.7 min (bands at 27 k-points) to 8.5 min (bands at 47 k-points) on 16 vCPUs, summing to 13 min.", "r²SCAN+SOC single point with band energies (72 atoms, 6 k-points, with a search for the band edges over many further k-points): 5.6 min on 16 vCPUs (AMD EPYC).", "Together these used 5.3 vCPU-hours."]}}